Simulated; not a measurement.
{"material": "amorphous SiO₂/largely crystalline HfO₂ with an oxide layer of 50% Ca and 50% Po", "family": "dipole layers between amorphous silica and largely crystalline hafnia", "design": {"dopant": "Ca", "codopant": "Po", "share": 50}, "added_cations_1e14_per_cm2": {"Ca": 3.63, "Po": 3.63}, "method": "Learned potentials made this structure. NEP89 quenched the two films, and PET-MAD relaxed them, and then, with every mass set to 25 u, melted the middle of the stack at 5000 K, held it at 3200 K for 4.5 ps, cooled it to 1400 K in 9 ps and then to 100 K, and relaxed it. r²SCAN at 500 eV (PAW, Γ point, dipole correction) then relaxed it for up to 12 steps, towards 0.12 eV/Å. Atoms tagged 0 stayed where the potentials put them, and those tagged 2 moved as one body. The undoped stacks' and crystalline oxides' values were calculated beforehand in the DFT code, with the same PAW files. A threshold shift is the vacuum step of a blank, which is the same stack with a layer of HfO₂, less this stack's.", "check_against_measurements": "This method missed its check: for six elements, differences between mean shifts were 0.32 V off, where 0.25 was allowed and predicting no change gives 0.44. That supports a large change's direction, and not its size. The other quantities are unchecked. No measured shift was compared for Ca. No measured shift was compared for Po.", "limits": "There is no silicon channel, gate metal or fixed charge, and the layer was put at the interface by hand. The potentials have no explicit long-range electrostatics. PET-MAD's energies favour large dipoles more than r²SCAN's do, so it probably exaggerates differences between layers. The slab's free faces can set its gap. The melt's height is fixed by an assumed volume for each oxide, which the added thickness mostly repeats.", "note": "This is one small glass. Its step scatters from glass to glass by 0.6 to 1.2 V, depending on the layer, so only the mean of many is a prediction. A state's shares are as the DFT code divides it among the atoms, and another division would give other shares.", "zero_of_the_shifts": "The blank only adds HfO₂ to HfO₂, which should shift nothing, yet its vacuum step lies 0.26 ± 0.05 V from that of the stack with no layer, for an unknown cause. So the zero of these shifts is unsure by about that much, and those from the blank were mostly more negative than the measured ones.", "threshold_shift_of_all_cells_V": {"mean": -0.968, "standard_error": 0.074, "cells": 127, "mean_from_the_stack_with_no_layer": -0.707}, "r2SCAN": {"vacuum_step_hafnia_less_silica_eV": -1.338, "slab_gap_eV": 2.797, "highest_filled_state_shares": {"O": 0.95, "Si": 0.0, "Hf": 0.04, "Po": 0.0, "Ca": 0.01}, "lowest_empty_state_shares": {"O": 0.49, "Si": 0.03, "Hf": 0.0, "Po": 0.46, "Ca": 0.01}, "threshold_shift_V": -0.0, "largest_force_left_eV_per_angstrom": 0.046, "dopants": {"Ca": {"effective_coordination_number": 4.69, "oxygen_bond_angstrom": 2.312, "share_of_its_oxygens_on_Si": 0.39, "share_of_its_oxygens_on_Hf": 0.56}, "Po": {"effective_coordination_number": 3.65, "oxygen_bond_angstrom": 2.083, "share_of_its_oxygens_on_Si": 0.67, "share_of_its_oxygens_on_Hf": 0.33}}, "Si_O_Si_bridges": 40, "oxygens_on_one_Si": 16, "O_O_bonds": 0}, "structure_from_the_learned_potentials": {"cell_angstrom": [10.5, 10.5, 29.0], "elements": "O Si O O O O Si O O O Si O O O Si O O Si O Si O Si O O O Si O Si Si O Si Si O O O O Si O O O O O Si O O O O O Si Si Si Si O O O O O O O O Si O O Si Si Si O O Si O Si O Hf O O O Hf Hf Hf O O O Hf Hf O O O Hf Hf O O Hf O O O O Hf O O Hf Hf Hf O O O O O O Hf O Hf O O O O O Hf O Hf Hf O Hf O Hf O O O O O O Hf O Hf O O O O O Hf Hf O O O O Po O O O O Po Ca O O Po Ca O O O Po Ca O O O Ca", "tags": "10101111011001011011101010001011110111000010000100101010010000010110110022222221112212211212111112211222112221112121212121212121221122121211121111111111111111111111", "positions_angstrom": [[5.322, 0.366, 13.167], [9.276, 6.598, 8.787], [1.413, 10.455, 10.413], [2.996, 5.014, 5.07], [7.606, 2.571, 11.032], [8.161, 7.868, 12.643], [9.601, 5.753, 14.164], [0.395, 0.443, 12.738], [1.563, 6.036, 6.801], [8.633, 6.472, 10.279], [0.22, 0.807, 11.156], [9.256, 2.443, 7.355], [2.486, 1.594, 8.795], [7.049, 0.076, 17.911], [8.118, 1.306, 7.244], [9.242, 0.545, 10.507], [2.524, 4.278, 10.575], [5.619, 5.34, 8.341], [3.93, 0.916, 10.927], [2.861, 0.401, 9.815], [4.593, 4.262, 12.462], [3.418, 9.474, 7.324], [3.721, 2.387, 13.888], [8.483, 7.932, 8.269], [4.579, 0.586, 18.421], [4.455, 5.193, 5.773], [5.246, 6.572, 5.411], [1.819, 4.564, 6.138], [5.14, 0.032, 11.589], [4.248, 5.209, 7.431], [3.406, 3.696, 16.635], [1.032, 3.738, 10.195], [8.906, 5.367, 12.716], [0.245, 5.014, 10.953], [0.328, 7.123, 8.734], [6.637, 5.857, 11.902], [7.663, 7.994, 14.239], [0.468, 6.568, 13.872], [0.644, 3.569, 8.642], [4.739, 2.2, 7.487], [10.146, 8.079, 6.36], [4.772, 8.794, 6.749], [8.117, 6.465, 11.795], [6.522, 4.073, 7.822], [7.016, 1.912, 6.21], [3.622, 9.763, 8.927], [6.17, 6.789, 7.869], [6.566, 0.13, 10.858], [5.922, 2.996, 6.731], [5.887, 7.631, 6.496], [7.699, 1.192, 10.271], [8.675, 8.676, 6.843], [4.41, 2.394, 16.555], [8.685, 10.321, 6.892], [0.59, 2.408, 11.027], [0.257, 4.085, 6.035], [2.465, 3.141, 6.659], [8.526, 6.738, 14.949], [2.119, 8.528, 7.177], [7.323, 1.287, 8.658], [10.026, 3.853, 7.488], [3.101, 0.407, 6.591], [5.366, 3.873, 5.471], [5.162, 5.439, 11.501], [0.922, 7.451, 7.24], [4.66, 3.733, 14.021], [1.854, 3.4, 16.954], [9.201, 5.213, 7.888], [3.523, 8.108, 12.304], [5.207, 5.254, 9.902], [3.167, 1.871, 7.339], [7.318, 8.254, 6.006], [9.815, 2.328, 22.4], [8.46, 9.332, 23.861], [3.209, 5.828, 23.87], [8.459, 5.828, 23.862], [9.827, 5.827, 22.393], [7.158, 4.076, 23.499], [9.827, 9.329, 22.392], [9.409, 7.646, 18.214], [1.502, 0.323, 18.675], [7.115, 5.704, 19.998], [1.913, 7.578, 23.5], [7.164, 7.579, 23.492], [9.546, 5.795, 20.275], [8.401, 0.592, 21.91], [6.01, 2.33, 23.928], [0.325, 2.247, 18.298], [8.224, 7.506, 19.805], [3.151, 4.07, 21.919], [6.753, 7.565, 18.396], [1.905, 0.58, 23.508], [10.419, 1.718, 16.316], [5.957, 5.988, 16.476], [6.698, 4.022, 18.155], [5.185, 9.154, 16.444], [5.564, 9.222, 18.56], [0.757, 2.328, 23.93], [5.68, 4.076, 22.115], [6.086, 1.982, 17.883], [3.106, 4.106, 19.85], [4.575, 5.828, 22.398], [0.431, 4.076, 22.117], [6.019, 5.833, 23.92], [7.374, 2.031, 16.383], [9.632, 2.274, 20.23], [3.164, 7.58, 21.916], [5.679, 0.582, 22.116], [4.563, 2.33, 22.407], [1.855, 2.591, 19.613], [3.125, 0.787, 19.764], [4.419, 5.798, 20.264], [6.02, 9.327, 23.922], [7.102, 2.144, 19.69], [5.69, 7.58, 22.104], [7.938, 9.403, 14.93], [7.158, 0.581, 23.499], [3.964, 4.512, 17.972], [4.574, 9.33, 22.4], [8.649, 0.424, 16.12], [3.201, 2.331, 23.888], [2.98, 7.394, 19.764], [8.402, 4.069, 21.911], [8.266, 3.979, 19.745], [0.768, 5.832, 23.924], [9.627, 9.344, 20.208], [3.209, 9.331, 23.872], [4.31, 2.421, 20.295], [0.431, 0.583, 22.117], [3.15, 0.592, 21.921], [5.707, 5.819, 18.541], [9.057, 1.44, 14.287], [1.906, 4.075, 23.506], [8.452, 2.33, 23.879], [1.982, 7.72, 11.756], [0.442, 7.579, 22.107], [6.2, 3.69, 14.395], [8.415, 7.58, 21.906], [8.195, 0.44, 19.809], [0.127, 9.287, 18.185], [6.957, 9.338, 20.144], [0.767, 9.326, 23.923], [4.267, 7.421, 18.226], [10.304, 9.531, 16.239], [4.686, 7.362, 15.681], [3.288, 8.613, 13.828], [9.579, 3.905, 18.184], [9.44, 0.626, 18.184], [4.122, 6.593, 12.031], [0.513, 2.041, 14.391], [7.621, 4.351, 16.095], [3.732, 4.53, 15.199], [1.994, 0.475, 14.853], [4.072, 0.62, 14.833], [0.266, 5.899, 18.336], [4.532, 9.015, 11.464], [4.008, 9.299, 20.168], [9.634, 4.32, 14.882], [1.815, 5.636, 12.141], [0.847, 8.994, 14.147], [1.586, 7.976, 18.517], [1.888, 5.666, 19.81], [6.075, 7.604, 14.191], [7.91, 3.118, 13.049]]}, "structure_after_r2SCAN": {"cell_angstrom": [10.5, 10.5, 29.0], "elements": "O Si O O O O Si O O O Si O O O Si O O Si O Si O Si O O O Si O Si Si O Si Si O O O O Si O O O O O Si O O O O O Si Si Si Si O O O O O O O O Si O O Si Si Si O O Si O Si O Hf O O O Hf Hf Hf O O O Hf Hf O O O Hf Hf O O Hf O O O O Hf O O Hf Hf Hf O O O O O O Hf O Hf O O O O O Hf O Hf Hf O Hf O Hf O O O O O O Hf O Hf O O O O O Hf Hf O O O O Po O O O O Po Ca O O Po Ca O O O Po Ca O O O Ca", "tags": "10101111011001011011101010001011110111000010000100101010010000010110110022222221112212211212111112211222112221112121212121212121221122121211121111111111111111111111", "positions_angstrom": [[5.424, 0.002, 13.082], [9.276, 6.598, 8.787], [1.372, 10.385, 10.278], [2.996, 5.014, 5.07], [7.547, 2.421, 11.036], [8.297, 7.665, 12.575], [9.752, 5.545, 14.108], [0.49, 0.246, 12.628], [1.563, 6.036, 6.801], [8.673, 6.35, 10.252], [0.2, 0.685, 11.085], [9.256, 2.443, 7.355], [2.486, 1.594, 8.795], [7.29, -0.352, 17.76], [8.118, 1.306, 7.244], [9.21, 0.424, 10.481], [2.589, 4.028, 10.583], [5.619, 5.34, 8.341], [3.892, 0.744, 10.986], [2.844, 0.374, 9.8], [4.701, 3.998, 12.378], [3.418, 9.474, 7.324], [3.902, 2.012, 13.765], [8.483, 7.932, 8.269], [4.802, 0.092, 18.186], [4.455, 5.193, 5.773], [5.246, 6.572, 5.411], [1.819, 4.564, 6.138], [5.151, -0.188, 11.499], [4.248, 5.209, 7.431], [3.639, 3.299, 16.491], [1.064, 3.623, 10.187], [9.036, 5.169, 12.668], [0.372, 4.948, 10.957], [0.328, 7.123, 8.734], [6.769, 5.576, 11.873], [7.802, 7.751, 14.164], [0.641, 6.32, 13.777], [0.644, 3.569, 8.642], [4.739, 2.2, 7.487], [10.146, 8.079, 6.36], [4.772, 8.794, 6.749], [8.212, 6.254, 11.769], [6.522, 4.073, 7.822], [7.016, 1.912, 6.21], [3.622, 9.763, 8.927], [6.17, 6.789, 7.869], [6.541, -0.035, 10.715], [5.922, 2.996, 6.731], [5.887, 7.631, 6.496], [7.67, 1.069, 10.246], [8.675, 8.676, 6.843], [4.62, 1.984, 16.409], [8.685, 10.321, 6.892], [0.512, 2.312, 11.009], [0.257, 4.085, 6.035], [2.465, 3.141, 6.659], [8.716, 6.553, 14.878], [2.119, 8.528, 7.177], [7.323, 1.287, 8.658], [10.026, 3.853, 7.488], [3.101, 0.407, 6.591], [5.366, 3.873, 5.471], [5.271, 5.233, 11.504], [0.922, 7.451, 7.24], [4.832, 3.355, 13.886], [2.087, 3.038, 16.834], [9.201, 5.213, 7.888], [3.644, 7.884, 12.231], [5.211, 5.229, 9.896], [3.167, 1.871, 7.339], [7.318, 8.254, 6.006], [10.146, 1.833, 22.18], [8.792, 8.837, 23.641], [3.541, 5.333, 23.651], [8.791, 5.333, 23.642], [10.159, 5.332, 22.174], [7.49, 3.58, 23.28], [10.159, 8.834, 22.172], [9.708, 7.156, 17.981], [1.77, -0.14, 18.451], [7.409, 5.256, 19.824], [2.244, 7.083, 23.28], [7.496, 7.084, 23.272], [9.854, 5.313, 20.044], [8.733, 0.097, 21.69], [6.342, 1.835, 23.708], [0.587, 1.774, 18.178], [8.538, 7.028, 19.59], [3.483, 3.576, 21.699], [7.04, 7.104, 18.192], [2.237, 0.085, 23.288], [10.661, 1.347, 16.185], [6.173, 5.543, 16.293], [6.935, 3.567, 18.031], [5.385, 8.713, 16.302], [5.842, 8.752, 18.38], [1.089, 1.833, 23.71], [6.012, 3.581, 21.896], [6.285, 1.535, 17.81], [3.384, 3.624, 19.653], [4.907, 5.334, 22.178], [0.763, 3.581, 21.897], [6.351, 5.338, 23.7], [7.538, 1.635, 16.281], [9.949, 1.791, 20.02], [3.496, 7.085, 21.696], [6.011, 0.087, 21.896], [4.895, 1.835, 22.187], [2.151, 2.092, 19.458], [3.392, 0.302, 19.558], [4.706, 5.322, 20.061], [6.352, 8.832, 23.702], [7.409, 1.671, 19.539], [6.022, 7.085, 21.884], [8.042, 9.175, 14.817], [7.49, 0.086, 23.279], [4.242, 4.096, 17.8], [4.906, 8.835, 22.18], [8.855, 0.1, 15.991], [3.533, 1.836, 23.668], [3.249, 6.914, 19.558], [8.734, 3.574, 21.692], [8.542, 3.524, 19.561], [1.1, 5.337, 23.704], [9.93, 8.858, 19.972], [3.54, 8.836, 23.652], [4.64, 1.937, 20.017], [0.763, 0.088, 21.897], [3.482, 0.097, 21.701], [5.988, 5.367, 18.377], [9.237, 1.231, 14.203], [2.238, 3.58, 23.287], [8.783, 1.835, 23.659], [2.131, 7.436, 11.66], [0.774, 7.084, 21.887], [6.374, 3.299, 14.247], [8.746, 7.086, 21.686], [8.472, -0.052, 19.625], [0.393, 8.814, 17.948], [7.246, 8.853, 19.958], [1.099, 8.831, 23.703], [4.532, 6.94, 18.016], [10.518, 9.131, 16.014], [4.904, 6.924, 15.575], [3.397, 8.43, 13.73], [9.821, 3.431, 17.994], [9.704, 0.15, 17.998], [4.29, 6.374, 12.154], [0.709, 1.743, 14.296], [7.823, 3.875, 15.978], [3.92, 4.155, 15.071], [2.137, 0.192, 14.699], [4.203, 0.245, 14.731], [0.56, 5.39, 18.093], [4.571, 8.788, 11.304], [4.303, 8.813, 19.953], [9.829, 4.108, 14.804], [1.952, 5.417, 12.144], [0.984, 8.758, 13.964], [1.879, 7.53, 18.298], [2.178, 5.187, 19.584], [6.247, 7.285, 14.092], [8.152, 2.908, 12.968]]}, "run_times": ["melt and quench of 2 cells with the learned potential PET-MAD, 64 runs (164 atoms): 1,978 to 8,835 s each on 4 vCPUs (AMD EPYC, Intel Xeon).", "r²SCAN relaxation, 127 runs (164 atoms): 495 to 2,556 s each on 16 vCPUs (AMD EPYC, Intel Xeon).", "HSE06 single point, 4 runs (164 atoms): 1,406 to 2,789 s each on 16 vCPUs (Intel Xeon)."]}